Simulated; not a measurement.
{"formula": "Eu2GeI6", "space_group": "P-31m", "property": "one free layer's structure and bands, and the energy to peel it off the crystal", "method": {"name": "r²SCAN+rVV10, with HSE06 for the gap that is marked so", "program": "our DFT code", "known_error": "Layers with moments or a Hubbard U are all but untested against measurement, and in our tests of r²SCAN+rVV10 on others its exfoliation energies lay within the wide scatter of measurements for three crystals and 35% under the one measurement for a fourth, the gaps of 11 monolayers were on average a fifth narrower than tunnelling spectra give on a substrate (which itself narrows them), and the ionisation energies of three dichalcogenides were within 0.15 eV of the usual values on a substrate, so that with the narrow gaps their affinities came out 0.4 to 0.6 eV too large, while wide-gap BN's ionisation energy was 1.5 eV too small. Those tests were all without HSE06."}, "notes": ["The layer's other figures leave out spin–orbit coupling.", "The free layer keeps the order of spins that it has within the crystal, and no other was tried.", "The shortest contact between the crystal's layers is I–I.", "The layer was relaxed with about 14 Å of vacuum between its images, keeping its symmetry, and wasn't tested for distortions or unstable vibrations. Its cell is converged to about 0.3% by its stress, with any steps made between relaxations in fixed cells.", "The space group and the ground state are the bulk crystal's, as are the sizes of the errors in the later notes, though their warnings about the method hold for the layer too.", "The remaining notes are on the crystal's structure and ground state.", "r²SCAN can make the volume of a compound of divalent Eu 5% too small.", "r²SCAN puts europium's filled 4f states too high, so the real gap may be much wider than r²SCAN's.", "With spin–orbit coupling a gap in r²SCAN+rVV10 is usually too narrow, so it needn't be nearer the real one than the gap without.", "r²SCAN+rVV10 can choose the wrong magnetic order, or give one to a crystal that really has none."], "caution": "Some of these results are doubtful; see the notes after them.", "structure": {"free_layer": {"layer_group_in_its_standard_setting": "p-31m", "cell": {"a": 7.82, "b": 7.82, "gamma": 120.0}, "columns": ["element", "x", "y", "height_Å", "moment_within_its_sphere_μB"], "atoms": [["Eu", 0.3333, 0.6667, 0.0, 6.93], ["Eu", 0.6667, 0.3333, 0.0, 6.93], ["Ge", 0.0, 0.0, 0.0, 0.01], ["I", 0.0, 0.3128, -1.787, -0.02], ["I", 0.3128, 0.0, -1.787, -0.02], ["I", 0.6872, 0.6872, -1.787, -0.02], ["I", 0.0, 0.6872, 1.787, -0.02], ["I", 0.3128, 0.3128, 1.787, -0.02], ["I", 0.6872, 0.0, 1.787, -0.02]], "relaxed_in": "r²SCAN+rVV10"}, "bulk_crystal": {"cell": {"a": 7.82, "c": 6.978}, "sites": [["Eu", "2c", "1/3", "2/3", 0], ["Ge", "1a", 0, 0, 0], ["I", "6k", 0.314, 0, 0.2554]], "relaxed_in": "r²SCAN+rVV10", "starting_structure": "a guess, made by putting other elements into another crystal's structure, and relaxing or resizing it with learned potentials"}}, "values": {"exfoliation_energy_meV_per_Å2": 10.8, "exfoliation_energy_meV_per_atom": 64, "exfoliation_energy_from_a_better_stacking_meV_per_Å2": 11.1, "layer_band_gap_eV": 1.33, "layer_gap_is_direct": null, "layer_least_direct_gap_within_one_spin_eV": 1.34, "layer_least_direct_gap_at": "M", "layer_band_gap_hse06_eV": 3.29, "layer_band_gap_with_spin_orbit_eV": 1.05, "layer_ionisation_energy_eV": 4.25, "layer_electron_affinity_eV": 2.91, "layer_magnetic_order": "ferromagnetic", "layer_net_moment_μB_per_formula_unit": 14.0, "layer_thickness_between_outermost_nuclei_Å": 3.57, "layer_strain_when_freed_percent": 0.0, "layer_spacing_in_the_crystal_Å": 6.98, "shortest_contact_between_layers_Å": 4.21}, "ground_state": {"method": "r²SCAN+rVV10", "program": "our DFT code", "energy_above_hull_meV_per_atom": 18, "magnetic_order": "ferromagnetic", "kind_of_order_is_decided_in_this_method": false}, "notes_on_the_results": {"notes": ["By an estimate from runs of rigid layers, the crystal would gain 0.3 meV/Å² by sliding its layers to another stacking.", "The layer's gap comes out indirect, with its valence top at Γ and its conduction bottom at M, but by under 0.1 eV, too little for the method to settle.", "In HSE06, by our DFT code, at the same positions and without spin–orbit coupling, the layer's gap is 3.29 eV. With divalent europium this gap depends on the code: VASP's is usually about 0.3 eV narrower than our DFT code's. The crystal's gap in HSE06 is 2.99 eV.", "In our DFT code's r²SCAN+rVV10, the layer's gap is 1.05 eV with spin–orbit coupling and 1.33 eV without. The run with the coupling was started with the spins along the layer's normal.", "The remaining notes are on the crystal's structure and ground state.", "The magnetic order is undecided, since the lowest states are too close to rank with confidence."]}, "run_times": {"this_property": ["Our DFT code, r²SCAN+rVV10 single point, 9 runs (9 atoms, spin-polarised): from 15 s to 57 s (both of those: 36 k-points) on 4 vCPUs, summing to 5.3 min.", "Our DFT code, r²SCAN+rVV10 relaxation in a fixed cell, 2 runs (9 atoms, 9 k-points, spin-polarised, cell with vacuum): 17 s (4 steps) and 23 s (3 steps) on 16 vCPUs (Intel Xeon).", "Our DFT code, r²SCAN+rVV10 single point with band energies, 5 runs (9 atoms, spin-polarised, cell with vacuum): from 31 s (12 k-points, bands at 11 k-points) to 45 s (9 k-points, bands at 31 k-points) on 16 vCPUs (Intel Xeon), summing to 3.1 min.", "Our DFT code, HSE06 single point with band energies (9 atoms, 12 k-points, bands at 2 k-points, spin-polarised, cell with vacuum): 72 s on 32 vCPUs (Intel Xeon).", "Our DFT code, HSE06 single point with band energies (9 atoms, 3×3×3 k-mesh, bands at 1 k-point, spin-polarised): 20 s on 16 vCPUs (AMD EPYC).", "Our DFT code, r²SCAN+rVV10+SOC single point with band energies, 2 runs (9 atoms, 12 k-points, cell with vacuum): 19 s (bands at 11 k-points) and 19 s (with a search for the band edges over many further k-points) on 16 vCPUs (AMD EPYC).", "Together these used 2.3 vCPU-hours."]}}